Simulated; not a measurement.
{"formula": "Np3(SH)S5", "space_group": "Cmc2_1", "property": "magnetic ground state among collinear orders", "method": {"name": "r²SCAN", "program": "dft", "known_error": "On compounds of Ce, Yb and the actinides in our tests, it told rightly whether a magnet has a net moment or is an antiferromagnet in 29 of 41, and gave moments to 30 of 43 that have no magnetic order."}, "notes": ["The moments are spins alone, and a site's is that within a sphere whose radius is about 0.4 of its atom's shortest bond.", "A label such as Np1 counts that element's sites, in the structure's order.", "The values with spin–orbit coupling rest on a further run, with no atom moved and the spins started along c. All the others leave it out. A small change in an actinide's spin doesn't show that the coupling matters little.", "The polarisation is averaged over about 0.1 eV.", "A partly filled 5f shell has several states in r²SCAN, and a calculation can end in one that is up to 0.1 eV per atom above the lowest, with another gap and another ranking of the magnetic orders.", "The moments on neptunium are the spins alone, without the orbital moment, which opposes the spin and is usually as large or larger. The real moments on neptunium, and their order, may be quite different, or they may vanish.", "r²SCAN can give a metal moments that are too large, or that the real one lacks, and can choose the wrong order."], "caution": "Some of these results are doubtful; see the notes after them.", "values": {"magnetic_order": "ferromagnetic", "kind_of_order_is_decided_in_this_method": true, "net_moment_μB_per_formula_unit": 10.0, "magnetisation_T": 0.5, "site_moments_μB": {"Np1": 2.96, "Np2": 3.33, "S2": -0.17, "S3": -0.07, "S4": -0.11}, "spin_polarisation_at_fermi_level_percent": 100, "whole_band_gap_of_the_insulating_spin_eV": 1.64, "with_spin_orbit": {"sizes_of_spin_moments_μB": {"Np": {"from": 2.8, "to": 3.16}, "S": {"from": 0.01, "to": 0.13}}, "net_spin_moment_μB_per_formula_unit": 9.61}, "without_it_on_the_same_k_points": {"sizes_of_spin_moments_μB": {"Np": {"from": 2.96, "to": 3.34}, "S": {"from": 0.01, "to": 0.17}}, "net_spin_moment_μB_per_formula_unit": 10.0}, "list_of_orders": [{"order": "parallel spins", "energy_meV_per_magnetic_atom": 0}, {"order": "spins opposed in none of the Np1–Np2 pairs at 4.27 Å, none of the Np2–Np2 pairs at 4.28 Å, all of the Np1–Np2 pairs at 4.37 Å, none at 5.22 Å, all of the Np2–Np2 pairs at 5.27 Å and none at 5.80 Å", "energy_meV_per_magnetic_atom": 7.3}, {"order": "spins opposed in none of the Np1–Np2 pairs at 4.27 Å, all of the Np2–Np2 pairs at 4.28 Å, none of the Np1–Np2 pairs at 4.37 Å, none at 5.22 Å, none of the Np2–Np2 pairs at 5.27 Å and all at 5.80 Å", "energy_meV_per_magnetic_atom": 12.0}, {"order": "spins opposed in all of the Np1–Np2 pairs at 4.27 Å, all of the Np2–Np2 pairs at 4.28 Å, none of the Np1–Np2 pairs at 4.37 Å, all at 5.22 Å, all of the Np2–Np2 pairs at 5.27 Å and all at 5.80 Å", "energy_meV_per_magnetic_atom": 63}]}, "structure": {"cell": {"a": 10.694, "b": 13.196, "c": 6.559}, "sites": [["Np", "4a", 0, 0.1047, 0], ["Np", "8b", 0.183, 0.3957, 0.0994], ["H", "4a", 0, 0.2637, 0.474], ["S", "4a", 0, 0.2681, 0.2679], ["S", "4a", 0, 0.484, 0.8622], ["S", "8b", 0.1604, 0.0324, 0.2943], ["S", "8b", 0.1673, 0.2277, 0.831]], "relaxed_in": "r²SCAN", "starting_structure": "a calculated one from the Alexandria database"}, "ground_state": {"method": "r²SCAN", "program": "dft", "energy_above_hull_meV_per_atom": 88}, "notes_on_the_results": {"notes": ["By their coarse meshes of k-points, the list's energies can be several meV off.", "The pairs that S bridges at over 140° are Np–S–Np at 5.25 Å (141°) and 5.80 Å (173°).", "This is the lowest state found from ten collinear starts. The list's distances and energies, per Np, are from rougher runs with fewer k-points, on the structure relaxed from parallel spins. With the full k-points, and relaxed only where that promised a gain, the best other state lies 13.5 meV per Np higher. The list leaves out further states, from +18.1 up.", "It is a half-metal, with its gap in the minority spin. r²SCAN puts the filled 5f levels of neptunium too high and the empty ones too low, which can close a gap, and then makes its magnetic order and spin polarisation unreliable."]}}